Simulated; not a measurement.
{"formula": "Ba2Sr3InAl5", "space_group": "P-6m2", "property": "plasma frequency and Fermi velocity", "method": {"name": "r²SCAN", "program": "The DFT code and BoltzTraP2 26.3.1", "known_error": "In our tests on 28 metals, its plasma frequencies missed the measured ones by 13% in the median and were mostly too high, most of all in the magnets Fe and FeSn, at 1.7 and 2.6 times the measured."}, "notes": ["BoltzTraP2 interpolated the bands from 819 irreducible k-points. The sums over the Fermi surface are at 300 K, without spin–orbit coupling. The plasma frequency is Drude's, unscreened. All electrons are taken to have one mean free path λ, which isn't calculated. Correlations that make electrons heavier are left out."], "caution": "The crystal's structure or ground state is in some doubt; see the notes after the results.", "values": {"plasma_frequency_eV": 2.36, "rms_fermi_velocity_1e5_m_per_s": 3.11, "resistivity_times_mean_free_path_1e-16_ohm_m2": 30.3, "lowest_plasma_frequency_eV": 2.16, "highest_plasma_frequency_eV": 2.72, "resistivity_times_mean_free_path_along_best_axis_1e-16_ohm_m2": 25.0, "resistivity_times_mean_free_path_along_worst_axis_1e-16_ohm_m2": 33.9}, "structure": {"cell": {"a": 6.024, "c": 10.857}, "sites": [["Ba", "2g", 0, 0, 0.328], ["Sr", "1c", "1/3", "2/3", 0], ["Sr", "2i", "2/3", "1/3", 0.1973], ["In", "1a", 0, 0, 0], ["Al", "2h", "1/3", "2/3", 0.3176], ["Al", "3k", 0.5117, 0.4883, 0.5]], "relaxed_in": "r²SCAN", "starting_structure": "a calculated one from the Open Quantum Materials Database"}, "ground_state": {"method": "r²SCAN", "program": "dft", "energy_above_hull_meV_per_atom": 24, "magnetic_order": "none"}, "notes_on_the_results": {"notes": ["The plasma frequency is 2.16 eV in the ab plane and 2.72 along c, with a root mean square of 2.36. On their own k-mesh, these sums have 0.68 states per eV and atom at the Fermi level.", "The resistivity times λ is 33.9 × 10⁻¹⁶ Ω m² in the ab plane and 25.0 along c, with a harmonic mean of 30.3.", "The remaining notes are on the crystal's structure and ground state.", "The crystal lies 24 meV per atom above another structure of this formula, one from OQMD in space group P-6m2 too but with its atoms arranged differently."]}, "run_times": {"this_property": ["r²SCAN single point with band energies (11 atoms, 196 k-points, bands at 30 k-points): 51 s on 4 vCPUs (Intel Xeon).", "r²SCAN single point with band energies, 8 runs (11 atoms, 196 k-points): from 8 s (bands at 135 k-points) to 32 s (bands at 320 k-points) on 16 vCPUs, summing to 2.9 min.", "BoltzTraP2, band interpolation and Boltzmann transport, 5 runs (11 atoms): from 2 s (5 bands, 30 irreducible k-points) to 9 s (6 bands, 819 irreducible k-points) on 4 vCPUs (AMD EPYC), summing to 20 s.", "Together these used 50 vCPU-minutes."]}}